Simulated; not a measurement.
{"formula": "AcCoC2", "space_group": "Amm2", "property": "Bader charges", "method": {"name": "r²SCAN, with Bader's analysis of the density", "program": "our DFT code", "known_error": "In our tests on over 100 crystals, our DFT code's and VASP's mean charges of an element differed by 0.01 e in the median, and by about 0.3 e at most, in perchlorates, where our DFT code's match a calculation with all the electrons."}, "notes": ["A Bader charge is not an oxidation state: in a salt it's usually smaller, and in an alloy it also counts how the atoms share the space.", "Our own script averages the atoms' charges, and gives any maximum of the density on a bond between two like atoms of a non-metal or metalloid to those atoms.", "Electrons between the atoms, as in an electride, count as an atom's unless the density has a maximum there.", "The values leave out spin–orbit coupling.", "The remaining notes are on the crystal's structure and ground state.", "r²SCAN puts the magnetic metals Cr, Fe and Co too low in energy beside many of their compounds, so one that has been made can seem unstable, most of all where that element is among its competing phases."], "caution": "The crystal's structure or ground state is in some doubt; see the notes after the results.", "structure": {"cell": {"a": 4.123, "b": 4.573, "c": 6.216}, "sites": [["Ac", "2a", 0, 0, 0], ["Co", "2b", 0.5, 0, 0.3879], ["C", "4e", 0.5, 0.15, 0.6896]], "relaxed_in": "r²SCAN", "starting_structure": "a calculated one, made by putting other elements into a structure from the Materials Project or the Crystallography Open Database and relaxing it with the learned potential PET-OMat"}, "values": {"mean_charges_e": {"Ac": 1.8, "Co": 0.1, "C": -0.95}, "mean_basin_volumes_Å3": {"Ac": 22.4, "Co": 13.5, "C": 11.3}}, "ground_state": {"method": "r²SCAN", "program": "our DFT code", "energy_above_hull_meV_per_atom": 30, "magnetic_order": "antiferromagnetic", "kind_of_order_is_decided_in_this_method": false}, "notes_on_the_results": {"notes": ["The remaining notes are on the crystal's structure and ground state.", "Another structure of this formula, one built by analogy with a form of LaCoC₂, in space group Cc, lies 11 meV per atom below the crystal.", "The magnetic order is undecided, since the lowest states are too close to rank with confidence. Only some starts reach its moments, and DFT often gives such a metal moments that the real one lacks, so this one's may not be real."]}, "run_times": {"this_property": ["Our DFT code, r²SCAN single point with Bader charges (8 atoms, 2,016 k-points, spin-polarised): 94 s on 16 vCPUs (AMD EPYC)."]}}